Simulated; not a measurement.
{"formula": "Ag2HgNpO6", "space_group": "P-1", "property": "effective masses", "method": {"name": "r²SCAN without spin–orbit coupling or phonons, as the bare bands' conductivity masses, averaged over each edge's carriers at 300 K", "program": "The DFT code and BoltzTraP2 26.3.1", "known_error": "We have no test on magnets or on bands as narrow as its electrons', whose masses depend strongly on the functional, and whose real carriers often hop as small polarons."}, "notes": ["A carrier's mass is the harmonic mean over directions.", "The distance to the next band is the least at one k-point, among the states within 0.1 eV of the edge.", "The moments are held in their order, which a real crystal may have lost at 300 K. Another order, even of nearly the same energy, can halve or double a heavy mass.", "In reality an actinide's 5f bands are much changed by spin–orbit coupling and by correlation, which are left out, so the figures for any edge that is made of them are only a rough guide.", "The remaining notes are on the crystal's structure and ground state.", "r²SCAN can choose the wrong magnetic order, or give one to a crystal that really has none."], "caution": "Some of these results are doubtful; see the notes after them.", "structure": {"cell": {"a": 5.451, "b": 5.774, "c": 6.247, "alpha": 112.01, "beta": 111.75, "gamma": 100.57}, "sites": [["Ag", "2i", 0.2165, 0.8011, 0.5211], ["Hg", "1a", 0, 0, 0], ["Np", "1e", 0.5, 0.5, 0], ["O", "2i", 0.0898, 0.1016, 0.7591], ["O", "2i", 0.298, 0.6649, 0.8208], ["O", "2i", 0.3943, 0.6354, 0.2651]], "relaxed_in": "r²SCAN", "starting_structure": "a calculated one from the Alexandria database"}, "values": {"electron_mass_mₑ": 5.1, "electron_masses_by_direction_mₑ": {"at 8° from [1−1−1]": 2.9, "at 12° from [1−11]": 5.1, "at 26° from [111]": 19}, "electron_density_of_states_mass_mₑ": 6.0, "effective_density_of_conduction_states_at_300_K_per_cm3": 3.7e+20, "distance_to_the_next_conduction_band_of_its_spin_eV": 0.29, "hole_mass_mₑ": 2.9, "hole_masses_by_direction_mₑ": {"at 17° from [1−1−1]": 1.8, "at 19° from c": 2.5, "at 26° from [111]": 9.8}, "hole_density_of_states_mass_mₑ": 4.3, "effective_density_of_valence_states_at_300_K_per_cm3": 2.2e+20, "distance_to_the_next_valence_band_of_its_spin_eV": 0.09}, "ground_state": {"method": "r²SCAN", "program": "dft", "energy_above_hull_meV_per_atom": 58, "magnetic_order": "antiferromagnetic"}, "notes_on_the_results": {"notes": ["The gap of these bands, 0.28 eV, is well under HSE06's, 0.78, so their edges may be other states than the real ones, or have other shapes.", "The magnetic cell is twice as large as the crystal's primitive cell. That folds the bands, so the next band can be the same one, brought from another wavevector.", "The remaining notes are on the crystal's structure and ground state.", "In r²SCAN, a gap as narrow as this crystal's is often half the real one, or less."]}, "run_times": {"this_property": ["r²SCAN single point with band energies, 6 runs (20 atoms, 320 k-points, spin-polarised): from 99 s (bands at 92 k-points) to 5.3 min (bands at 320 k-points) on 16 vCPUs, summing to 24 min.", "BoltzTraP2, band interpolation and Boltzmann transport (20 atoms, 12 bands, 626 irreducible k-points): 8 s on 4 vCPUs (Intel Xeon).", "Together these used 6.3 vCPU-hours."]}}